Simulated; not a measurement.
{"formula": "VO", "space_group": "Pmmn", "property": "electronic permittivity and Born charges", "method": {"name": "HSE06 perturbation theory, with the ions held, on the structure from r²SCAN+U (U = 1 eV on V), in its magnetic order", "program": "dft", "known_error": "In our tests of HSE06 on 15 magnetic insulators, beside four in which it gave no value or didn't finish, the electronic permittivity was typically 6% from the measured one, and no crystal's mean error was much over 10%, except in two compounds of Eu, whose values were 20 and 51% too high."}, "notes": ["The indices and the reflectance, at normal incidence, hold well below the gap and above the vibrations, and the polarisability is by Clausius and Mossotti's relation. A single permittivity is a mean over directions, and the single index and the reflectance follow from the mean electronic permittivity. The principal indices are listed lowest first, and the birefringence is their spread.", "Tensors have x along a and y in the plane of a and b, and a Born tensor is that of the atom at its site's listed position, with a row for each direction of the field.", "The structure's stability wasn't tested in HSE06.", "The remaining notes are on the crystal's structure and ground state.", "In our tests on oxides, the gap in r²SCAN with a U missed measured ones by 0.5 eV on average, and was about as often too wide as too narrow.", "r²SCAN+U can choose the wrong magnetic order, or give one to a crystal that really has none."], "caution": "The crystal's structure or ground state is in some doubt; see the notes after the results.", "values": {"electronic_permittivity": 5.51, "refractive_index": 2.35, "principal_refractive_indices": [2.283, 2.364, 2.395], "birefringence": 0.112, "reflectance_below_the_gap": 0.162, "electronic_polarisability_Å3_per_formula_unit": 2.87, "electronic_permittivity_tensor": [[5.21, 0, 0], [0, 5.59, 0], [0, 0, 5.74]], "born_charges_e": [{"site": "V", "mean": 2.1, "tensor": [[2.17, 0, 0], [0, 2.04, 0], [0, 0, 2.08]]}, {"site": "O", "mean": -2.1, "tensor": [[-2.17, 0, 0], [0, -2.04, 0], [0, 0, -2.08]]}]}, "structure": {"origin_choice": 2, "cell": {"a": 3.149, "b": 4.299, "c": 2.958}, "sites": [["V", "2a", 0.25, 0.25, 0.2146], ["O", "2b", 0.25, 0.75, 0.2818]], "relaxed_in": "r²SCAN+U (U = 1 eV on V)", "starting_structure": "a calculated one from the Materials Project"}, "ground_state": {"method": "r²SCAN+U", "program": "dft", "energy_above_hull_meV_per_atom": 0, "magnetic_order": "antiferromagnetic"}, "notes_on_the_results": {"notes": ["The remaining notes are on the crystal's structure and ground state.", "The crystal's relaxation began in space group P4/nmm with 4 atoms in the primitive cell, and didn't keep that symmetry.", "The lowest calculated mixture of competing phases rests on the fitted energy of V, with which that metal's compounds are usually off by 0.1 eV for each of its atoms, and seldom by over 0.3. Alloys and other metal-rich compounds of V are left out in r²SCAN+U, and one of them might lower the mixture."]}, "run_times": {"this_property": ["HSE06 single point (8 atoms, 48 k-points, spin-polarised): 13 s on 16 vCPUs (AMD EPYC).", "HSE06 DFPT permittivity and Born charges with their ground state (8 atoms, 48 k-points, 192-point k-mesh for the field's response in a reduced basis, 576-point k-mesh for the sum of the electric susceptibility, 24-point k-mesh for the exact exchange in that response, spin-polarised): 21 min on 16 vCPUs (AMD EPYC).", "Together these used 5.5 vCPU-hours."]}}